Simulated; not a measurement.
{"film": "amorphous GeS₂", "guest": "Li", "method": "Plane-wave PAW DFT in our DFT code, at Γ, in fixed periodic cells with one added atom of the guest. Many starts were proposed by a learned potential, and r²SCAN found every structure here, with a cutoff of 330 eV, coarse grids and a held total spin. Energies are single points at those structures, with a free spin and the program's search for lower electronic states, in r²SCAN, r²SCAN+rVV10 and PBEsol at 570 eV, and in HSE06 and DD-PBE0 at 510 eV. (The cutoffs are smooth, and the program's warnings quote their upper ends, 10% higher.) Another method may prefer another site, spin or path than r²SCAN's. DD-PBE0 is PBE0 with 1/ε∞ of exact exchange, here 0.23. A full shell with a wide gap was tested for a magnetic state only in r²SCAN. There is no spin–orbit coupling, and no thermal or zero-point term. A cell's highest filled and lowest empty Kohn–Sham levels are given where they lie at the guest, shifted for its images, which can put them outside the gap.", "cells": "The film is modelled by 6 periodic cells, with no surface, which were chosen from 10 for a low energy and a wide gap. First a learned NEP potential quenched them from the melt at a median rate of about 0.5 K/ps under 0.3 GPa, and the learned PET-MAD-S 1.6 annealed those. r²SCAN, in an earlier build of our DFT code, then aged each by keeping whichever of over 100 local disturbances lowered it, and r²SCAN+rVV10 relaxed it to zero stress. This record uses 2 of them. ", "check_against_measurements": "We found no measured energy of solution or charge level to check these against. In As₂Se₃, cells with Cu, Ag or Au are stablest at −1 at mid-gap, while tracers of all three drift as about +1 in the real glass. In HSE06, +1 lies under 0.1 eV higher (4% of the gap or less). The guest's Bader charge is nearly the same at both, so the glass holds the two further electrons. Ten ions' bonds in silica, two silicate glasses and As₂Se₃ were a mean of 3.7% from those in X-ray absorption, and mostly too long, which missed our mark of 3%. The measured ions have compensating charges nearby, which these lack, and six are in a glass of another composition.", "known_errors": "Cells scatter by a median 0.14 eV, and in 10 trials another seed's first search moved the stablest energy by a mean of 0.15 eV (each about 6% of a typical one), and at worst by 0.65 eV. In cells four times as large, 9 energies at charge +1 moved by a mean of 0.02 eV (about 1%), 16 at +2 by 0.10 eV (2%), and 10 at higher charges by 0.25 eV (5%), and at worst by 0.53 eV. About a tenth of charged sites have a potential that is centred away from the guest, and can be further off. VASP's r²SCAN, at the same structures, differed from 21 energies of solution by a mean of 0.04 eV (1.5%). A search twice as hard found a site over 0.1 eV lower for 16 of 81 charges, and ended that much higher for 3. Real films have rarer and deeper sites, and other defects, than a few small cells do, and their density may differ.", "film_alone": {"atoms_in_a_cell": {"Ge": 34, "S": 68}, "density_g_per_cm3": 2.77, "r²SCAN_permittivity_at_Γ_as_a_median_of_three_cells": {"static": 6.29, "optical": 4.33}, "flaws_summed_over_these_cells": {"Ge with 2 bonds": 3, "Ge with 3 bonds": 2}}, "definitions": "An energy of solution is that of moving one atom from its own crystal (bcc Li, relaxed in each semilocal method on a dense mesh), or from the vacuum, to the lowest site found in a cell. Any electrons go to or from the middle of that method's gap. A real contact sets another Fermi level, and each eV higher adds the charge × 1 eV, so a negative energy needn't mean that the metal dissolves. A charge is the whole cell's, and needn't be the guest's oxidation state. Its images are corrected by Kumagai and Oba's scheme. Charges from 0 to +1 were tried. A learned potential relaxed over 100 starts in a cell, in its voids and its bonds, and at each charge r²SCAN relaxed the lowest few and some others. The guest replaces no atom, so a slow reaction with the film could end lower. A charge has values only if r²SCAN leaves no loose electron, hole or spin in the film in at least half of the cells, though the film's own bonds may take up or give a pair of electrons. A level under 0 or over the gap lies in a band. Two of the film's atoms count as bonded up to 0.33 Å over their covalent radii's sum, unless both are Si, Ge, B or P and they share two or more N, O or C neighbours. A bond is listed as broken or made only if their distance also changes by over 0.5 Å, and a metal's contacts with metals, Si or Ge aren't listed.", "stablest_charge_at_mid-gap": {"r²SCAN": "+1", "r²SCAN+rVV10": "+1", "PBEsol": "+1", "HSE06": "+1", "DD-PBE0": "+1"}, "its_mean_energy_of_solution_eV": {"from_its_crystal": {"r²SCAN": -1.76, "r²SCAN+rVV10": -1.8, "PBEsol": -1.73}, "from_the_free_atom": {"r²SCAN": -3.33, "r²SCAN+rVV10": -3.42, "PBEsol": -3.41, "HSE06": -3.3, "DD-PBE0": -3.29}}, "references'_moments_μB": {"the_free_atom": 1.0}, "methods_agree_on": {"the_sign_from_its_crystal": true, "the_sign_from_the_free_atom": true}, "by_charge": {"+1": {"mean_from_its_crystal_eV": {"r²SCAN": -1.76, "r²SCAN+rVV10": -1.8, "PBEsol": -1.73}, "mean_from_the_free_atom_eV": {"r²SCAN": -3.33, "r²SCAN+rVV10": -3.42, "PBEsol": -3.41, "HSE06": -3.3, "DD-PBE0": -3.29}, "r²SCAN_lowest_sites": {"cell 1": {"from_its_crystal_eV": -1.77, "charge_correction_in_that_eV": 0.21, "film's_bonds_changed": "none", "neighbours_Å": "S 2.48, S 2.58, S 2.63, S 2.76", "guest's_Bader_charge_e": 0.91, "cell's_moment_μB": 0, "atoms_within_3.6_Å_of_the_guest_xyz": "S -2.31 -0.38 -0.80; S 0.22 2.55 -0.31; S -0.48 -0.53 2.53; S 2.49 -0.67 -1.01; S -0.03 -3.04 -0.59"}, "cell 2": {"charge_correction_in_that_eV": 0.22, "film's_bonds_changed": {"broken": {"Ge–S": 1}, "made": {"Ge–S": 1}}, "neighbours_Å": "S 2.49, S 2.52, S 2.56, S 2.67", "guest's_Bader_charge_e": 0.9, "cell's_moment_μB": 0, "atoms_within_3.6_Å_of_the_guest_xyz": "S -0.82 -1.50 1.81; S 0.18 2.41 0.74; S -1.48 0.79 -1.94; S 2.05 0.45 -1.65; Ge 0.34 0.38 -3.17; Ge -1.01 2.86 -1.16; Ge 1.87 2.54 -0.83"}}}}, "charges_with_no_value": {"0": "In r²SCAN a hole lies in the film, or in a new bond between its anions, in most or all of the cells."}, "doubts": ["Some of these results are doubtful; see the notes after them."], "notes_on_the_results": {"doubts": ["The search found the cell lower at mid-gap at charge 0, which has no value.", "At charge +1 in cell 2, the guest binds to or undoes a flaw of the cell's own (Ge with 3 bonds), which may hold some of the charge, and may be rarer in a real film.", "At charge +1 in cell 2, the film ends 0.37 eV lower in r²SCAN once the guest is taken out again, and that gain isn't counted."]}, "run_times": ["the guest's starting places, by geometry alone, 2 runs: 7 to 8 s each on 4 vCPUs (AMD EPYC 9755).", "relaxations with a learned potential, and not DFT, 8 runs (103 atoms): 4 to 24 s each on one shared H100.", "relaxations at each charge, in r²SCAN at the searches' cutoff, in our DFT code, 2 runs (103 atoms): 57 to 72 s each on one H100.", "single points in r²SCAN, then r²SCAN+rVV10, then PBEsol, with the search for lower states, in our DFT code, 6 runs (102 to 103 atoms): 80 to 607 s each on 8 vCPUs (AMD EPYC, AMD EPYC 9755).", "single points in HSE06, then DD-PBE0, with the search for lower states, in our DFT code, 2 runs (102 atoms): 15 to 22 s each on one H200.", "relaxations at each charge, in r²SCAN at the searches' cutoff, in our DFT code, 2 runs (103 atoms): 137 to 486 s each on 4 vCPUs (AMD EPYC 9755).", "single points in HSE06, then DD-PBE0, with the search for lower states, in our DFT code, 4 runs (103 atoms): 16 to 46 s each on one H100.", "relaxations of the film with the guest taken out, in r²SCAN at the searches' cutoff, in our DFT code, 2 runs (102 atoms): 321 to 369 s each on 4 vCPUs (AMD EPYC 9755).", "single points in r²SCAN, with the search for lower states, in our DFT code, 2 runs (102 atoms): 102 to 224 s each on 8 vCPUs (AMD EPYC 9755).", "the free atom in r²SCAN, in our DFT code (1 atoms): 29 s on 8 vCPUs (AMD EPYC).", "the free atom in r²SCAN+rVV10, in our DFT code (1 atoms): 35 s on 8 vCPUs (AMD EPYC).", "the free atom in PBEsol, in our DFT code (1 atoms): 17 s on 8 vCPUs (AMD EPYC).", "the free atom in HSE06, in our DFT code (1 atoms): 22 s on 8 vCPUs (AMD EPYC).", "the free atom in DD-PBE0, in our DFT code (1 atoms): 72 s on 8 vCPUs (Intel Xeon).", "the guest's own crystal, relaxed in r²SCAN, in our DFT code (1 atoms): 8 s on 8 vCPUs (AMD EPYC).", "the guest's own crystal, relaxed in r²SCAN+rVV10, in our DFT code (1 atoms): 10 s on 8 vCPUs (AMD EPYC).", "the guest's own crystal, relaxed in PBEsol, in our DFT code (1 atoms): 7 s on 8 vCPUs (AMD EPYC)."]}